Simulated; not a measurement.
{"formula": "RbCeGaS4", "space_group": "P2_1/m", "property": "effective masses", "method": {"name": "r²SCAN+rVV10 without spin–orbit coupling or phonons, as the bare bands' conductivity masses, averaged over each edge's carriers at 300 K", "program": "The DFT code and BoltzTraP2 26.3.1"}, "notes": ["A carrier's mass is the harmonic mean over directions.", "The distance to the next band is the least at one k-point, among the states within 0.1 eV of the edge.", "A density-of-states mass gives the effective density of states at 300 K, and can lie under the conductivity mass where a band isn't parabolic.", "Values are capped at 50 mₑ. A heavier mass is only rough, and the interpolation's noise can make it far too light.", "The remaining notes are on the crystal's structure and ground state.", "r²SCAN leaves the 4f electron of trivalent Ce at the Fermi level, which can make an insulator a metal. A partly filled 4f shell has several states in r²SCAN, and a calculation can end in one that is up to 0.1 eV per atom above the lowest."], "caution": "Some of these results are doubtful; see the notes after them.", "structure": {"cell": {"a": 6.463, "b": 6.553, "c": 8.98, "beta": 109}, "sites": [["Rb", "2e", 0.2479, 0.25, 0.4439], ["Ce", "2e", 0.2647, 0.25, 0.9448], ["Ga", "2e", 0.7217, 0.25, 0.8287], ["S", "2e", 0.921, 0.25, 0.668], ["S", "2e", 0.9455, 0.25, 0.081], ["S", "4f", 0.4812, 0.5114, 0.7964]], "relaxed_in": "r²SCAN+rVV10", "starting_structure": "a calculated one from the Alexandria database"}, "values": {"electron_mass_mₑ": 39, "electron_masses_by_direction_mₑ": {"along a": 21, "along b": 35, "normal to the ab plane": "over 50"}, "electron_density_of_states_mass_mₑ": 26, "effective_density_of_conduction_states_at_300_K_per_cm3": 3.3e+21, "conduction_bottom_at": "Γ", "distance_to_the_next_conduction_band_eV": 0.0, "hole_mass_mₑ": 0.66, "hole_masses_by_direction_mₑ": {"along b": 0.27, "along a": 1.4, "normal to the ab plane": 10}, "hole_density_of_states_mass_mₑ": 1.2, "effective_density_of_valence_states_at_300_K_per_cm3": 3.4e+19, "valence_top_at": "Γ", "distance_to_the_next_valence_band_eV": 0.5}, "ground_state": {"method": "r²SCAN+rVV10", "program": "dft", "energy_above_hull_meV_per_atom": 71, "magnetic_order": "none"}, "notes_on_the_results": {"notes": ["Electrons, whose edge lies at Γ: 21.4 mₑ along a, 34.7 along b and 2400 normal to the ab plane, with a harmonic mean of 39.5. Their density-of-states mass, with all bands and valleys, is 25.6 mₑ. At the edge's own wavevector, the next band lies 0.06 eV higher. Among the states within 0.1 eV of the edge, that vertical distance falls to zero.", "The gap of these bands, 0.52 eV, is well under HSE06's with spin–orbit coupling, 1.21, so a light band's mass is probably too light.", "The conduction band may be cerium's 4f, which r²SCAN misplaces.", "The remaining notes are on the crystal's structure and ground state.", "At its size, the gap in r²SCAN+rVV10 is typically 20 to 40% too narrow, by our tests, and can be under half the real one.", "Its Ce comes out tetravalent, with no moment, which is doubtful in a compound without N, O, F or Cl: in our tests Ce was trivalent in all 30 such compounds that had a gap and a measured structure, though most of their formulas ask for that. So the real crystal, if it exists, may have moments on Ce, and then a narrower gap or none, whatever the method's usual error."], "on_the_method": {"known_error": "We have no test on bands as narrow as its electrons', whose masses depend strongly on the functional, and whose real carriers often hop as small polarons."}}, "run_times": {"this_property": ["r²SCAN+rVV10 single point with band energies, 7 runs (14 atoms, 72 k-points): from 10 s (bands at 1 k-point) to 47 s (bands at 320 k-points) on 16 vCPUs, summing to 2.7 min.", "BoltzTraP2, band interpolation and Boltzmann transport (14 atoms, 16 bands, 741 irreducible k-points): 30 s on 4 vCPUs (AMD EPYC).", "Together these used 45 vCPU-minutes."]}}